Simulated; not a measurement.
{"formula": "C6H16N2O10Te2V2", "space_group": "P-1", "property": "band gap under pressure", "method": {"name": "r²SCAN+rVV10, from cells of slightly less and more volume with the shape and atoms relaxed, at 0 K", "program": "dft", "known_error": "In our tests of r²SCAN on nine mostly stiff crystals without moments, the gap's dE/d ln V was on average 1.0 eV from the measured one and its dE/dP 7 meV per GPa, though a soft crystal's error per GPa can be many times that."}, "notes": ["Its molecules, chains or layers are only weakly bound to one another, so the modulus, and any slope per GPa, is rough.", "The slopes leave out spin–orbit coupling, which can change them.", "The remaining notes are on the crystal's structure and ground state.", "The gap in r²SCAN+rVV10 is typically 20 to 30% too narrow, by our tests."], "caution": "Some of these results are doubtful; see the notes after them.", "values": {"gap_slope_with_pressure_meV_per_GPa": -40.9, "gap_slope_with_log_volume_eV": 1.08, "least_direct_gap_slope_with_log_volume_eV": 0.95, "hydrostatic_bulk_modulus_GPa": 26.3}, "structure": {"cell": {"a": 6.69, "b": 6.973, "c": 8.59, "alpha": 70.92, "beta": 80.55, "gamma": 86.06}, "sites": [["N", "2i", 0.2131, 0.037, 0.4727], ["H", "2i", 0.0387, 0.2821, 0.3457], ["H", "2i", 0.1087, 0.9535, 0.2893], ["H", "2i", 0.1233, 0.3076, 0.5238], ["H", "2i", 0.2481, 0.6037, 0.3697], ["H", "2i", 0.2626, 0.9691, 0.5875], ["H", "2i", 0.3252, 0.6332, 0.5489], ["H", "2i", 0.3443, 0.0983, 0.3878], ["H", "2i", 0.4393, 0.7787, 0.3453], ["V", "2i", 0.1576, 0.2812, 0.935], ["C", "2i", 0.0616, 0.2033, 0.4742], ["C", "2i", 0.1368, 0.8769, 0.417], ["C", "2i", 0.2982, 0.7122, 0.4215], ["O", "2i", 0.0567, 0.7932, 0.9031], ["O", "2i", 0.067, 0.3748, 0.7625], ["O", "2i", 0.3083, 0.0722, 0.9384], ["O", "2i", 0.3054, 0.454, 0.9726], ["O", "2i", 0.4434, 0.8303, 0.7306], ["Te", "2i", 0.3345, 0.7586, 0.9498]], "relaxed_in": "r²SCAN+rVV10", "starting_structure": "a measured one from the Crystallography Open Database"}, "ground_state": {"method": "r²SCAN+rVV10", "program": "dft", "energy_above_hull_meV_per_atom": 161, "band_gap_eV": 3.28, "band_gap_with_spin_orbit_eV": 3.27, "magnetic_order": "none"}, "notes_on_the_results": {"notes": ["With 2% less and more volume (steps of 0.02 in ln V), and the shape and atoms relaxed, the pressure changes by +0.56 and −0.50 GPa, which is a bulk modulus of 26.3 GPa. Each 1% of volume changes a by 0.29%, b by 0.17% and c by 0.60%, and the angles too.", "The r²SCAN+rVV10 gap changes by −22 meV when squeezed and by +22 meV when stretched, so dE/d ln V is 1.08 eV and dE/dP is −40.9 meV per GPa.", "The least direct gap changes by −18 meV when squeezed and by +20 meV when stretched, so its dE/d ln V is 0.95 eV and its dE/dP is −36.2 meV per GPa.", "A slope of under 1 eV in the volume is within the method's error, so even its sign is unsure."]}, "run_times": {"this_property": ["r²SCAN+rVV10 relaxation in a fixed cell, 11 runs (38 atoms, 120 k-points): from 22 s (1 step) to 90 s (9 steps) on 16 vCPUs (AMD EPYC), summing to 11 min.", "r²SCAN+rVV10 single point with band energies, 3 runs (38 atoms, 32 k-points, bands at 75 k-points): 13 to 15 s each on 16 vCPUs (AMD EPYC), summing to 43 s.", "Together these used 3.2 vCPU-hours."]}}